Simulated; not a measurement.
{"formula": "Ca2TiRuO6", "space_group": "P2_1/c", "property": "magnetic moments under pressure", "method": {"name": "r²SCAN, from cells of slightly less and more volume with the shape and atoms relaxed, at 0 K", "program": "dft", "known_error": "In our tests of r²SCAN on three strongly magnetic metals, the net moment's fall with pressure was within 12% of the measured one in two of them, but three times too small in YFe₂, and in 29 crystals whose d ln m/d ln V was 1 or more, another meta-GGA found no magnetic order in half, and typically differed by a factor of two in the rest."}, "notes": ["The remaining notes are on the crystal's structure and ground state.", "Without a U, r²SCAN can turn an insulating oxide or halide with moments into a metal.", "r²SCAN can give a metal moments that are too large, or that the real one lacks, and can choose the wrong order."], "caution": "Some of these results are doubtful; see the notes after them.", "structure": {"cell": {"a": 5.37, "b": 5.474, "c": 9.335, "beta": 125}, "sites": [["Ca", "4e", 0.2607, 0.048, 0.7505], ["Ti", "2a", 0, 0, 0], ["Ru", "2d", 0.5, 0, 0.5], ["O", "4e", 0.1682, 0.0189, 0.2482], ["O", "4e", 0.2454, 0.7095, 0.0419], ["O", "4e", 0.3348, 0.206, 0.0416]], "relaxed_in": "r²SCAN", "starting_structure": "a calculated one from the Materials Project"}, "values": {"log_moment_slope_with_log_volume": null, "hydrostatic_bulk_modulus_GPa": 191}, "ground_state": {"method": "r²SCAN", "program": "dft", "energy_above_hull_meV_per_atom": 5, "magnetic_order": "ferromagnetic"}, "notes_on_the_results": {"notes": ["With 2% less and more volume (steps of 0.02 in ln V), and the shape and atoms relaxed, in the same magnetic order, the pressure changes by +4.04 and −3.61 GPa, which is a bulk modulus of 191 GPa. Each 1% of volume changes a by 0.34%, b by 0.29% and c by 0.40%, and the angles too.", "The integral of the spin density's size, which is 0.23 μB per atom, changes by −0.49% when squeezed and by −0.44% when stretched. Those make no single slope, as where the spin state changes. The squeezed side alone gives a d ln m/d ln V of 0.24 and the stretched side −0.22, and neither counts as a result.", "Its elastic constants didn't settle whether the structure is mechanically stable, and these results are for it with its symmetry kept.", "The remaining notes are on the crystal's structure and ground state.", "The gap depends on the magnetic order: on the k-points of the final runs in r²SCAN, an order with opposed spins at +18.8 meV per Ru has a gap of about 0.4 eV, where the given order has none.", "The ground state leaves out spin–orbit coupling, which is strong on Ru, and can change or remove the moments, and with them the order and any gap."]}, "run_times": {"this_property": ["r²SCAN relaxation in a fixed cell, 9 runs (20 atoms, 392 k-points, spin-polarised): from 1.7 min (3 steps) to 6.2 min (7 steps) on 16 vCPUs (Intel Xeon), summing to 34 min."]}}